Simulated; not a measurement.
{"formula": "Nb3VRu", "space_group": "C2/m", "property": "plasma frequency and Fermi velocity", "method": {"name": "r²SCAN", "program": "The DFT code and BoltzTraP2 26.3.1", "known_error": "In our tests on 28 metals, its plasma frequencies missed the measured ones by 13% in the median and were mostly too high, most of all in the magnets Fe and FeSn, at 1.7 and 2.6 times the measured."}, "notes": ["BoltzTraP2 interpolated the bands from 2731 irreducible k-points. The sums over the Fermi surface are at 300 K, without spin–orbit coupling. The plasma frequency is Drude's, unscreened. All electrons are taken to have one mean free path λ, which isn't calculated. Correlations that make electrons heavier are left out."], "structure": {"cell": {"a": 10.151, "b": 3.16, "c": 10.059, "beta": 90.4}, "sites": [["Nb", "4i", 0.145, 0, 0.0484], ["Nb", "4i", 0.2508, 0, 0.7499], ["Nb", "4i", 0.3551, 0, 0.4496], ["V", "4i", 0.4521, 0, 0.1529], ["Ru", "4i", 0.0491, 0, 0.3474]], "relaxed_in": "r²SCAN", "starting_structure": "a calculated one from the Alexandria database"}, "values": {"plasma_frequency_eV": 5.02, "rms_fermi_velocity_1e5_m_per_s": 5.07, "resistivity_times_mean_free_path_1e-16_ohm_m2": 10.9, "lowest_plasma_frequency_eV": 4.18, "highest_plasma_frequency_eV": 6.03, "resistivity_times_mean_free_path_along_best_axis_1e-16_ohm_m2": 7.53, "resistivity_times_mean_free_path_along_worst_axis_1e-16_ohm_m2": 15.6}, "ground_state": {"method": "r²SCAN", "program": "dft", "energy_above_hull_meV_per_atom": 66, "magnetic_order": "none"}, "notes_on_the_results": {"notes": ["The plasma frequency is 6.03 eV along b, 4.65 at 2° from [101] and 4.18 along [10−1], with a root mean square of 5.02. On their own k-mesh, these sums have 0.61 states per eV and atom at the Fermi level.", "The resistivity times λ is 7.53 × 10⁻¹⁶ Ω m² along b, 12.7 at 4° from [101] and 15.6 at 4° from [10−1], with a harmonic mean of 10.9."]}, "run_times": {"this_property": ["r²SCAN single point with band energies, 9 runs (10 atoms, 300 k-points): from 11 s (bands at 128 k-points) to 29 s (bands at 911 k-points) on 16 vCPUs (AMD EPYC), summing to 3.1 min.", "BoltzTraP2, band interpolation and Boltzmann transport, 4 runs (10 atoms): from 6 s (9 bands, 128 irreducible k-points) to 49 s (10 bands, 2,731 irreducible k-points) on 4 vCPUs (AMD EPYC), summing to 72 s.", "Together these used 54 vCPU-minutes."]}}